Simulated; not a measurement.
{"formula": "K2Pt(IO3)6", "space_group": "R-3", "property": "quasiparticle band gap", "method": {"name": "G₀W₀ from r²SCAN, without phonons or spin–orbit coupling, but for the values that name the coupling", "program": "dft", "known_error": "In our tests on nine compounds of Fe, Co, Ni, Ru or Pt without moments, whose gaps are under 3 eV, G₀W₀ from r²SCAN missed the measured gap by 0.25 eV on average, and was usually too wide."}, "notes": ["For the gap with spin–orbit coupling, each band edge is moved as the coupling moves it in r²SCAN.", "Excitons absorb light below this gap: by some tens of meV in a covalent semiconductor, by up to several tenths of an eV in an oxide, and by 1 to 4 eV where molecular ions or separate groups, such as NO₂⁻ or VO₄³⁻, hold them.", "The DFT code gives the quasiparticle levels, and our own scripts extrapolate them in plane waves and k-points and interpolate them onto a denser mesh of k-points.", "Coordinates of k are in the reciprocal axes of the conventional cell."], "caution": "Some of these results are doubtful; see the notes after them.", "values": {"band_gap_eV": 4.51, "gap_type": "direct, or nearly so", "valence_top_at": "zone-boundary point k = (0.5, 0, 0.5)", "conduction_bottom_at": "zone-boundary point k = (0.5, 0, 0.5)", "least_direct_gap_eV": 4.51, "numerical_error_eV": 0.06, "quasiparticle_weight_at_valence_top": 0.75, "quasiparticle_weight_at_conduction_bottom": 0.77, "gap_between_the_same_states_in_r²SCAN_eV": 2.95, "gap_between_the_same_states_with_bare_exchange_eV": 11.8, "band_gap_with_spin_orbit_eV": 4.34, "gap_type_with_spin_orbit": "indirect, but nearly direct", "valence_top_with_spin_orbit_at": "Γ", "conduction_bottom_with_spin_orbit_at": "zone-boundary point k = (0, 1, 0.5)", "least_direct_gap_with_spin_orbit_eV": 4.38}, "structure": {"cell": {"a": 11.241, "c": 11.403}, "sites": [["K", "6c", 0, 0, 0.3247], ["Pt", "3a", 0, 0, 0], ["I", "18f", 0.0182, 0.4093, 0.7749], ["O", "18f", 0.0536, 0.5716, 0.3607], ["O", "18f", 0.0744, 0.9121, 0.108], ["O", "18f", 0.0672, 0.5399, 0.119]], "relaxed_in": "r²SCAN", "starting_structure": "a calculated one from the Materials Cloud three-dimensional crystals database, as copied in the data set Massive Atomic Diversity"}, "ground_state": {"method": "r²SCAN", "program": "dft", "energy_above_hull_meV_per_atom": 0, "band_gap_eV": 2.93, "band_gap_with_spin_orbit_eV": 2.72, "magnetic_order": "none"}, "notes_on_the_results": {"notes": ["Other k-points, in another valley or along a flat band, lie so near an edge in energy that whether the gap is direct is too close to tell. Taken at face value, the valence band is about as high at the zone-boundary point k = (0.5, 0.5, 0) as at the zone-boundary point k = (0.5, 0, 0.5), and the conduction band is 0.01 eV higher at the zone-boundary point k = (0.5, 0.5, 0) than at the zone-boundary point k = (0.5, 0, 0.5).", "In r²SCAN the valence-band top is at Γ, where G₀W₀'s band is too near its own top to tell which is higher.", "In r²SCAN the conduction-band bottom is at the zone-boundary point k = (0, 1, 0.5), where G₀W₀'s band is too near its own bottom to tell which is lower.", "On 16 k-points, with the screening and the empty bands cut off at 100 eV, G₀W₀'s gap is an unconverged 4.45 eV. Extrapolating the mesh, from 8 and 16 points, changes that by −0.01 eV. Extrapolating the basis, by runs with harder PAW files and cutoffs of up to 260 eV on a coarser mesh, and by a remainder that is fitted to higher cutoffs in small cells, changes it by +0.07 eV. The numerical error is about ±0.06 eV, mostly from the basis."]}, "run_times": {"this_property": ["G₀W₀@r²SCAN quasiparticle energies with their ground state, 3 runs (27 atoms): from 14 s (2×2×2 k-mesh, 1,068 bands, 100 eV screening cutoff) to 3.3 min (1 k-point, 4,083 bands, 260 eV screening cutoff) on 16 vCPUs, summing to 4.3 min.", "G₀W₀@r²SCAN quasiparticle energies with their ground state, 3 runs (27 atoms, 1 k-point): from 15 s (1,068 bands, 100 eV screening cutoff) to 51 s (2,125 bands, 165 eV screening cutoff) on 4 vCPUs (AMD EPYC), summing to 1.7 min.", "r²SCAN single point with band energies (27 atoms, 3×3×3 k-mesh, bands at 2 k-points): 12 s on 4 vCPUs (AMD EPYC).", "r²SCAN+SOC single point with band energies (27 atoms, 3×3×3 k-mesh, with a search for the band edges over many further k-points): 16 s on 16 vCPUs (AMD EPYC).", "Together these used 81 vCPU-minutes."]}}